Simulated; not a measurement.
{"formula": "BaMg2(PO4)2", "space_group": "R-3", "property": "Bader charges", "method": {"name": "r²SCAN, with Bader's analysis of the density", "program": "our DFT code", "known_error": "In our tests on over 100 crystals, our DFT code's and VASP's mean charges of an element differed by 0.01 e in the median, and by about 0.3 e at most, in perchlorates, where our DFT code's match a calculation with all the electrons."}, "notes": ["Sites are numbered by element in the order of the structure's list, and are given only where an element's atoms differ by 0.05 e or more.", "A Bader charge is not an oxidation state: in a salt it's usually smaller, and in an alloy it also counts how the atoms share the space.", "Our own script averages the atoms' charges, and gives any maximum of the density on a bond between two like atoms of a non-metal or metalloid to those atoms.", "The remaining notes are on the crystal's structure and ground state.", "The gap in r²SCAN is typically 20 to 30% too narrow, by our tests."], "values": {"mean_charges_e": {"Ba": 1.71, "Mg": 1.77, "P": 3.87, "O": -1.62}, "charges_of_unlike_sites_e": {"O1": -1.58, "O2": -1.64}, "mean_basin_volumes_Å3": {"Ba": 24.4, "Mg": 4.5, "P": 2.8, "O": 14.8}}, "structure": {"cell": {"a": 4.85, "c": 23.14}, "sites": [["Ba", "3a", 0, 0, 0], ["Mg", "6c", 0, 0, 0.1704], ["P", "6c", 0, 0, 0.4267], ["O", "6c", 0, 0, 0.3613], ["O", "18f", 0.0117, 0.3087, 0.551]], "relaxed_in": "r²SCAN", "starting_structure": "a calculated one from the Open Quantum Materials Database"}, "ground_state": {"method": "r²SCAN", "program": "our DFT code", "energy_above_hull_meV_per_atom": 0, "magnetic_order": "none"}, "run_times": {"this_property": ["Our DFT code, r²SCAN single point with Bader charges (13 atoms, 256 k-points): 22 s on 4 vCPUs (AMD EPYC)."]}}